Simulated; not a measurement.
{"formula": "La3Te4", "space_group": "I-43d", "property": "a calculation that gave no result", "of": {"calculation": "a core-hole calculation", "settings": {"element": "La", "functional": "hse06"}}, "method": {"name": "a core-hole calculation in HSE06, for the crystal as relaxed in r²SCAN+rVV10", "program": "dft"}, "structure": {"cell": {"a": 9.657}, "sites": [["La", "12a", 0.375, 0, 0.25], ["Te", "16c", 0.0755, 0.0755, 0.0755]], "relaxed_in": "r²SCAN+rVV10", "starting_structure": "a measured one from the Crystallography Open Database"}, "ground_state": {"method": "r²SCAN+rVV10", "program": "dft", "energy_above_hull_meV_per_atom": 1, "magnetic_order": "none"}, "notes_on_the_results": {"notes": ["The supercell needed more memory than a run is given here."]}, "run_times": {"this_calculation": ["HSE06 single point (14 atoms, 4×4×4 k-mesh): 1.8 min on 16 vCPUs (Intel Xeon).", "HSE06 ΔSCF core-level binding energy from a ground state and a spin-polarised core-hole run, out of memory (56 atoms, 16 k-points): 10 s on 32 vCPUs (AMD EPYC).", "Together these used 33 vCPU-minutes."]}}